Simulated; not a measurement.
{"formula": "Mg2VN3", "space_group": "Cmc2_1", "property": "Pockels effect", "method": {"name": "r²SCAN perturbation theory for χ⁽²⁾, the Raman tensors, the Born charges and the vibrations at Γ, in a clamped cell at 0 K and at low optical frequency", "program": "The DFT code, with our own scripts for combining those by Veithen, Gonze and Ghosez's formula", "known_error": "In our tests on ten bulk crystals with gaps over 1.5 eV in r²SCAN, a main entry was typically 16% from the measured one and 0.6 to 1.3 times it, but three or four times off against films of AlN and GaN, and other entries were rougher."}, "notes": ["r is in Voigt's notation, with x, y and z along a, b and c. Symmetry gives the entries that aren't listed, and all change sign in the inverted crystal.", "Each largest value is over all polarisations of the light and directions of the field. The field's sense, which isn't given, is the one that makes r positive, and its parts' signs follow that.", "A field E changes the refractive index n by −n³rE/2.", "The remaining notes are on the crystal's structure and ground state.", "The gap in r²SCAN is typically 20 to 30% too narrow, by our tests."], "structure": {"cell": {"a": 9.849, "b": 5.788, "c": 5.05}, "sites": [["Mg", "8b", 0.1648, 0.1661, 0], ["V", "4a", 0, 0.3361, 0.4943], ["N", "4a", 0, 0.3641, 0.1296], ["N", "8b", 0.1484, 0.1839, 0.5824]], "relaxed_in": "r²SCAN", "starting_structure": "a calculated one from the Materials Project"}, "values": {"largest_r_pm_per_V": 3.8, "largest_n3r_pm_per_V": 55.6, "largest_n3r_over_the_permittivity_along_the_field_pm_per_V": 3.87, "of_the_largest_r": {"light_polarised": "along c", "field": "along c", "electrons_part_pm_per_V": 2.84, "ions_part_pm_per_V": 0.96, "clamped_permittivity_along_the_field": 14.4, "vibrations_that_give_most": [{"frequency_cm-1": 627, "part_pm_per_V": 0.94, "kinetic_energy": "88% on N and 12% on V"}, {"frequency_cm-1": 442, "part_pm_per_V": -0.47, "kinetic_energy": "73% on N, 16% on Mg and 11% on V"}, {"frequency_cm-1": 356, "part_pm_per_V": 0.32, "kinetic_energy": "88% on Mg"}]}, "r_pm_per_V": {"r33": 3.8, "r23": -2.62, "r42": -1.96, "r13": -0.89, "r51": -0.73}, "electrons_parts_pm_per_V": {"r33": 2.84, "r23": -1.46, "r42": -1.33, "r13": -0.99, "r51": -0.92}, "ions_parts_pm_per_V": {"r33": 0.96, "r23": -1.16, "r42": -0.63, "r13": 0.1, "r51": 0.2}, "refractive_indices_for_light_polarised": {"along a": 2.369, "along b": 2.338, "along c": 2.447}}, "ground_state": {"method": "r²SCAN", "program": "dft", "energy_above_hull_meV_per_atom": 0, "magnetic_order": "none"}, "notes_on_the_results": {"notes": ["The electrons' response keeps r²SCAN's own gap, which is about 2.2 eV on its k-mesh, though a mesh can miss the band edges. The cell is clamped, as above its acoustic resonances, so the part that a piezoelectric strain adds is left out.", "The product n³r is largest for about the same light and field as r.", "The ratio of n³r to the clamped permittivity along the field is largest for about the same light and field as r."]}, "run_times": {"this_property": ["r²SCAN DFPT Raman tensors and χ⁽²⁾ with their ground state (12 atoms, 80 k-points, further k-points of its own for the field's response): 34 s on 16 vCPUs (AMD EPYC).", "r²SCAN DFPT Γ-point phonons, permittivity and Born charges with their ground state (12 atoms, 96 k-points, further k-points of its own for the field's response): 87 s on 4 vCPUs (Intel Xeon Platinum 8175M).", "Together these used 15 vCPU-minutes."]}}